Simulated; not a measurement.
{"formula": "Y2CrNiSi2C", "space_group": "Cm", "property": "band gap", "method": {"name": "HSE06, without phonons or spin–orbit coupling", "program": "dft", "known_error": "In our tests HSE06 closed several narrow gaps, of up to 0.3 eV, and an optical one of 0.75 eV. A zero can also be false where the real crystal has a lower symmetry."}, "notes": ["The remaining notes are on the crystal's structure and ground state.", "r²SCAN puts the magnetic metals Cr, Fe and Co too low in energy beside many of their compounds, so one that has been made can seem unstable, most of all where that element is among its competing phases.", "r²SCAN can give a metal moments that are too large, or that the real one lacks, and can choose the wrong order."], "caution": "The crystal's structure or ground state is in some doubt; see the notes after the results.", "structure": {"cell": {"a": 10.693, "b": 3.903, "c": 6.879, "beta": 128.99}, "sites": [["Y", "2a", 0, 0, 0], ["Y", "2a", 0.1269, 0, 0.5855], ["Cr", "2a", 0.363, 0, 0.2031], ["Ni", "2a", 0.7666, 0, 0.381], ["Si", "2a", 0.408, 0, 0.5925], ["Si", "2a", 0.7073, 0, 0.9806], ["C", "2a", 0.5583, 0, 0.2878]], "relaxed_in": "r²SCAN", "starting_structure": "a calculated one from the Open Quantum Materials Database"}, "values": {"band_gap_eV": 0.0}, "ground_state": {"method": "r²SCAN", "program": "dft", "energy_above_hull_meV_per_atom": 36, "band_gap_eV": 0.0, "magnetic_order": "ferromagnetic", "kind_of_order_is_decided_in_this_method": false}, "notes_on_the_results": {"notes": ["Neither spin has a gap at the Fermi level in HSE06.", "The remaining notes are on the crystal's structure and ground state.", "The magnetic order is undecided, since the lowest states are too close to rank with confidence."]}, "run_times": {"this_property": ["HSE06 single point with band energies (7 atoms, 144 k-points, bands at 12 k-points, spin-polarised): 58 s on 16 vCPUs (AMD EPYC).", "HSE06 single point (7 atoms, 144 k-points, spin-polarised): 44 s on 16 vCPUs (AMD EPYC).", "Together these used 27 vCPU-minutes."]}}